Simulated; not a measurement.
{"formula": "BaPdAl3", "space_group": "I4mm", "property": "plasma frequency and Fermi velocity", "method": {"name": "r²SCAN", "program": "The DFT code and BoltzTraP2 26.3.1", "known_error": "In our tests on 28 metals, its plasma frequencies missed the measured ones by 13% in the median and were mostly too high, most of all in the magnets Fe and FeSn, at 1.7 and 2.6 times the measured."}, "notes": ["BoltzTraP2 interpolated the bands from 180 irreducible k-points. The sums over the Fermi surface are at 300 K, without spin–orbit coupling. The plasma frequency is Drude's, unscreened. All electrons are taken to have one mean free path λ, which isn't calculated. Correlations that make electrons heavier are left out."], "values": {"plasma_frequency_eV": 4.82, "rms_fermi_velocity_1e5_m_per_s": 6.64, "resistivity_times_mean_free_path_1e-16_ohm_m2": 14.4, "lowest_plasma_frequency_eV": 4.28, "highest_plasma_frequency_eV": 5.07, "resistivity_times_mean_free_path_along_best_axis_1e-16_ohm_m2": 12.6, "resistivity_times_mean_free_path_along_worst_axis_1e-16_ohm_m2": 20.3}, "structure": {"cell": {"a": 4.456, "c": 11.301}, "sites": [["Ba", "2a", 0, 0, 0], ["Pd", "2a", 0, 0, 0.3677], ["Al", "2a", 0, 0, 0.6091], ["Al", "4b", 0, 0.5, 0.2524]], "relaxed_in": "r²SCAN", "starting_structure": "a calculated one from the Alexandria database"}, "ground_state": {"method": "r²SCAN", "program": "dft", "energy_above_hull_meV_per_atom": 76, "magnetic_order": "none"}, "notes_on_the_results": {"notes": ["The plasma frequency is 5.07 eV in the ab plane and 4.28 along c, with a root mean square of 4.82. On their own k-mesh, these sums have 0.45 states per eV and atom at the Fermi level.", "The resistivity times λ is 12.6 × 10⁻¹⁶ Ω m² in the ab plane and 20.3 along c, with a harmonic mean of 14.4."]}, "run_times": {"this_property": ["r²SCAN single point with band energies, 3 runs (5 atoms, 400 k-points): from 16 s (bands at 87 k-points) to 25 s (bands at 180 k-points) on 4 vCPUs, summing to 61 s.", "BoltzTraP2, band interpolation and Boltzmann transport, 2 runs (5 atoms, 3 bands): 7 s (87 irreducible k-points) and 8 s (180 irreducible k-points) on 4 vCPUs (AMD EPYC).", "Together these used 5.1 vCPU-minutes."]}}